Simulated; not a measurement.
{"formula": "Rb2TlIrO4", "space_group": "I-4m2", "property": "Bader charges", "method": {"name": "r²SCAN, with Bader's analysis of the density", "program": "our DFT code", "known_error": "In our tests on over 100 crystals, our DFT code's and VASP's mean charges of an element differed by 0.01 e in the median, and by about 0.3 e at most, in perchlorates, where our DFT code's match a calculation with all the electrons."}, "notes": ["A Bader charge is not an oxidation state: in a salt it's usually smaller, and in an alloy it also counts how the atoms share the space.", "Our own script averages the atoms' charges, and gives any maximum of the density on a bond between two like atoms of a non-metal or metalloid to those atoms.", "The values leave out spin–orbit coupling.", "The remaining notes are on the crystal's structure and ground state.", "The ground state's two gaps alone don't show whether spin–orbit coupling has inverted the bands.", "With spin–orbit coupling a gap in r²SCAN is usually too narrow, unless the bands are inverted, so it needn't be nearer the real one than the gap without.", "The magnetic orders were compared without spin–orbit coupling, which is strong on Ir, and can change which is lowest.", "r²SCAN can choose the wrong magnetic order, or give one to a crystal that really has none."], "caution": "The crystal's structure or ground state is in some doubt; see the notes after the results.", "values": {"mean_charges_e": {"Rb": 0.85, "Tl": 0.79, "Ir": 1.61, "O": -1.03}, "mean_basin_volumes_Å3": {"Rb": 23.9, "Tl": 27.3, "Ir": 19.0, "O": 15.2}}, "structure": {"cell": {"a": 6.524, "c": 7.281}, "sites": [["Rb", "2a", 0, 0, 0], ["Rb", "2c", 0, 0.5, 0.25], ["Tl", "2b", 0, 0, 0.5], ["Ir", "2d", 0, 0.5, 0.75], ["O", "8h", 0.2991, 0.7991, 0.25]], "relaxed_in": "r²SCAN", "starting_structure": "a calculated one from the Alexandria database"}, "ground_state": {"method": "r²SCAN", "program": "our DFT code", "energy_above_hull_meV_per_atom": 57, "magnetic_order": "ferromagnetic"}, "notes_on_the_results": {"notes": ["The remaining notes are on the crystal's structure and ground state.", "Without a U, the gap in r²SCAN of a compound with moments on an open d shell can be several times too narrow."]}, "run_times": {"this_property": ["Our DFT code, r²SCAN single point with Bader charges (8 atoms, 256 k-points, spin-polarised): 24 s on 4 vCPUs (AMD EPYC)."]}}